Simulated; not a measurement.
{"formula": "WNi2Zn", "space_group": "P4/mmm", "property": "orbital make-up of the electronic states", "method": {"name": "r²SCAN, with Löwdin's projections of the states", "program": "our DFT code", "known_error": "In our tests on 61 crystals, our DFT code and VASP agreed within 0.05 eV on a centre and 1 point on a share nine times in ten, but another choice of orbitals often changes a share by 10 to 60% of itself, and typically moves a centre by 0.1 eV, or by 0.3 for an early metal's d and 0.7 for a metal's p."}, "notes": ["Our DFT code projects the states on free atoms' orbitals, made orthogonal by Löwdin's method, and our own script averages over energy, so counts and shares are approximate.", "A shell's centre is the mean energy of the middle 80% of its filled states, over all its element's atoms, and its marks are the means around their 10% and 90% points. Its count includes its share of the bonds, so a formally empty shell has one too.", "In our tests against measurement (in arXiv:1505.05245 and arXiv:2007.11150), r²SCAN put the d states of Zn and Cd 1.6 to 3.2 eV too high.", "Energies are from the Fermi level, and states are counted down to −12 eV, or −17 for W 5d and Zn 3d. A shell may have gaps between its marks, so its centre is a mean and needn't be a level. Weight in a distant band can pull a mark far out, and the centre too.", "Densities of states are of both spins, and are converged to about 5%, except beside narrow peaks and in dips. Those at the Fermi level are averaged over about 0.1 eV, so beside a steep edge they take in its tail.", "The rest of the states lies in shells that aren't named, such as most elements' outer s, or in no orbital, as between the atoms. Most metals' empty p shells aren't projected on, so their neighbours' counts and shares take in part of that weight.", "These states are calculated without spin–orbit coupling, which would split W 5d."], "structure": {"cell": {"a": 2.655, "c": 6.992}, "sites": [["W", "1a", 0, 0, 0], ["Ni", "2h", 0.5, 0.5, 0.2623], ["Zn", "1b", 0, 0, 0.5]], "relaxed_in": "r²SCAN", "starting_structure": "a calculated one from the Alexandria database"}, "values": {"filled_shells": {"W 5d": {"electrons_per_atom": 5.1, "centre_eV": -3.25, "lower_mark_eV": -5.5, "upper_mark_eV": -0.7}, "Ni 3d": {"electrons_per_atom": 8.9, "centre_eV": -2.22, "lower_mark_eV": -4.0, "upper_mark_eV": -1.0}, "Zn 3d": {"electrons_per_atom": 10.0, "centre_eV": -7.58, "lower_mark_eV": -8.1, "upper_mark_eV": -6.8}}, "states_at_the_fermi_level_per_eV_per_atom": 0.62, "mean_states_per_eV_per_atom_in_ranges_from_the_fermi_level": {"−1.5 to 0 eV": 0.89, "−0.3 to 0 eV": 0.64, "0 to 0.3 eV": 0.71, "0 to 1.5 eV": 0.53}, "shares_at_the_fermi_level_percent": {"Ni 3d": 50, "W 5d": 35, "the rest": 14}, "states_at_the_fermi_level_per_eV_per_atom_of_its_element": {"W 5d": 0.87, "Ni 3d": 0.62, "Zn 3d": 0.009}}, "ground_state": {"method": "r²SCAN", "program": "our DFT code", "energy_above_hull_meV_per_atom": 58, "magnetic_order": "none"}, "notes_on_the_results": {"notes": ["Within 1.5 eV of the Fermi level the density of states, per eV and atom and averaged over about 0.1 eV, is highest (2.07) at the lower end of that range. Within 1.5 eV of the Fermi level it is lowest (0.40) at +0.80 eV."]}, "run_times": {"this_property": ["Our DFT code, r²SCAN single point with density of states (4 atoms, 845 k-points, 6,250-point k-mesh for the density of states): 20 s on 4 vCPUs (AMD EPYC)."]}}